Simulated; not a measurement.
{"formula": "Ba2Nb2O7", "space_group": "Cmc2_1", "property": "point defect", "of": {"defect": "Gd on Ba's site", "site": ["Ba", "4a", 0, 0.2008, 0.4276]}, "method": {"name": "HSE06 supercell at one k-point, with the atoms held where r²SCAN left them after a search in PBEsol, and corrected for its size, with the 4f electrons of Gd held in the core, as many as Gd³⁺ has", "program": "VASP 6.6.1, with our DFT code for the band gap and the permittivities, and pydefect 0.10.1 for the correction", "known_error": "This sort of defect wasn't checked systematically, but donors' levels deeper than 0.1 eV were 0.3 eV from measured ones on average, and anion vacancies' 0.5 eV; any level at which the 4f shell of Gd gains or loses an electron is missing, and so is any charge that needs one."}, "notes": ["Charges from +1 to −1 were calculated, in a supercell of 88 atoms whose images lie 10.0 Å apart. There, at one mean-value k-point, away from Γ, VASP relaxed eleven defect structures with PBEsol, and then, with r²SCAN, the best at each charge that the defect held. A relaxation stops, often at its first step in the second functional, once it is predicted to gain under 4 meV more in the first or 8 meV in the second, and that gain is counted. One that runs out of steps may have up to 50 meV left. The size correction (after Kumagai and Oba) uses a static permittivity of 25 to 195 by axis. Of two sites it is on the one that is lowest at a charge of +1, by 0.80 eV in PBEsol. Its other charges were started only there, and on another site its levels may differ.", "Only the nearest neighbours are listed, so longer bonds may be left out.", "In such a compound of Nb, HSE06's gap may be too wide as well as too narrow, and the levels' depths err with it.", "The remaining notes are on the crystal's structure and ground state.", "In a wide-gap oxide of Ti, V, Nb, Ta, Mo or W, the gap in r²SCAN is typically 0 to 15% below the measured edge of absorption, by our tests."], "caution": "Some of these results are doubtful; see the notes after them.", "values": {"host_band_gap_eV": 4.26, "stable_charges": null, "transition_levels": [{"charges": "+1/0", "above_valence_band_eV": null, "below_conduction_band_eV": null}]}, "structure": {"cell": {"a": 4.018, "b": 27.277, "c": 6.019}, "sites": [["Ba", "4a", 0, 0.0514, 0], ["Ba", "4a", 0, 0.2008, 0.4276], ["Nb", "4a", 0, 0.3364, 0.451], ["Nb", "4a", 0, 0.4389, 0.9934], ["O", "4a", 0, 0.0531, 0.5242], ["O", "4a", 0, 0.1527, 0.9833], ["O", "4a", 0, 0.2873, 0.6632], ["O", "4a", 0, 0.2968, 0.2116], ["O", "4a", 0, 0.3906, 0.7828], ["O", "4a", 0, 0.403, 0.2788], ["O", "4a", 0, 0.4941, 0.7899]], "relaxed_in": "r²SCAN", "starting_structure": "a guess, made by putting other elements into another crystal's structure, and relaxing or resizing it with learned potentials"}, "ground_state": {"method": "r²SCAN", "program": "our DFT code", "energy_above_hull_meV_per_atom": 10, "magnetic_order": "none"}, "notes_on_the_results": {"notes": ["VASP then ran HSE06 on two of the defect's structures and on the perfect cell, with the atoms held. Those are the states that were stable in r²SCAN or might become so, and the hybrid hasn't tested any other charge. The valence-band top is the perfect cell's highest level, moved by r²SCAN's step from its k-point to the true top, and the gap of 4.3 eV is HSE06's by our DFT code.", "The study in r²SCAN has these doubts. An electron traps itself beside it by 0.40 eV, and in the perfect crystal by 0.32 eV, so the defect hardly binds it, and the energy and levels at a charge of 0 aren't counted. The hybrid ran only on its structures, so a level beside a charge of 0 isn't settled here either.", "As the Fermi level rises through the gap, the defect's charge seems to go from +1 to 0. (+1/0) isn't settled, and came out 3.95 eV above the valence-band top and 0.31 eV below the conduction-band bottom. No negative state was found to be stable in the gap (but no starting structure put a second electron into the first one's distortion).", "Counting from the valence-band top, the study from r²SCAN's energies, in the same gap, has (+1/0) at 3.86 eV. That study's energy at a charge of 0 isn't plain r²SCAN's, whose self-interaction tends to spread a carrier. The trapped electron's energy is taken from its orbital, as calculated in the same structure without that carrier. Not all of that study's levels are settled.", "At a charge of +1, it has 6 O at 2.26 to 2.37 Å, where Ba had 7 O at 2.58 to 2.98 Å (of which 1 O is now 3.40 Å away), and lies 0.6 Å off the site. At a charge of 0, with one unpaired electron and 54% of the atoms' spin on one Nb, it has 6 O at 2.24 to 2.36 Å, where Ba had 7 O at 2.58 to 2.98 Å (of which 1 O is now 3.46 Å away), and lies 0.6 Å off the site.", "With self-interaction taken out, the study in r²SCAN traps an electron 0.40 eV from the conduction-band bottom, at a charge of 0. Methods can differ by half an eV or more on such a carrier, even on one structure.", "The 4f electrons of Gd are held in the core, so any band edge, level or trapping that they would bring is left out. At a charge of −1 the extra electrons spread widely from each of the search's usual starting structures that settled in PBEsol, whose conduction band lies too low. A DX centre isn't ruled out."]}, "run_times": {"this_property": ["Our DFT code, r²SCAN single point (22 atoms, 40 k-points): 19 s on 4 vCPUs (AMD EPYC).", "Our DFT code, HSE06 single point (22 atoms, 36 k-points): 82 s on 16 vCPUs (AMD EPYC).", "Our DFT code, r²SCAN single point with band energies (22 atoms, 100 k-points, bands at 4 k-points): 35 s on 4 vCPUs (AMD EPYC).", "Our DFT code, r²SCAN DFPT Γ-point phonons, permittivity and Born charges with their ground state (22 atoms, 40 k-points, further k-points of its own for the field's response): 1.8 min on 16 vCPUs (AMD EPYC).", "Our DFT code, r²SCAN DFPT Γ-point phonons with their ground state (22 atoms, 120 k-points): 3.3 min on 16 vCPUs (AMD EPYC).", "pydefect, finite-size charge corrections, 19 runs: 2 to 5 s each on 4 vCPUs, summing to 60 s.", "Its runs, timed or not, include those on the perfect crystal, and the semilocal search for the defect's structures."]}}